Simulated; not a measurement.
{"formula": "CdZnSn2Sb4", "space_group": "I-4", "property": "infrared spectrum", "method": {"name": "r²SCAN+rVV10, from the harmonic vibrations at Γ and the Born charges, with the response to a field in r²SCAN", "program": "dft", "known_error": "In our tests of r²SCAN on 200 measured infrared and Raman lines of 41 crystals, half of the frequencies were within 1.6% and nine in ten within 7%, soft ones worst, but no intensity was compared with a measurement."}, "notes": ["By symmetry, the optical modes are 3A, seen in Raman spectra alone; and 6B + 6E, seen in both Raman and infrared spectra.", "The lines are at their harmonic, transverse frequencies. Stability away from Γ wasn't calculated. Only some are described one by one, mostly the strongest. Intensities are areas, averaged over directions and for a mole of the formula as it's written. A relative one has the largest as 100. Brackets give the direction of the field that is absorbed. Only the main shares of the kinetic energy are given. A line with no motion named may still stretch bonds."], "caution": "Some of these results are doubtful; see the notes after them.", "structure": {"cell": {"a": 6.396, "c": 12.789}, "sites": [["Cd", "2a", 0, 0, 0], ["Zn", "2c", 0, 0.5, 0.25], ["Sn", "2b", 0, 0, 0.5], ["Sn", "2d", 0, 0.5, 0.75], ["Sb", "8g", 0.2356, 0.2611, 0.1294]], "relaxed_in": "r²SCAN+rVV10", "starting_structure": "a calculated one from the Open Quantum Materials Database"}, "values": {"infrared_active_lines": 12, "strongest_line_cm-1": null}, "ground_state": {"method": "r²SCAN+rVV10", "program": "dft", "energy_above_hull_meV_per_atom": 4, "magnetic_order": "none"}, "notes_on_the_results": {"notes": ["In r²SCAN+rVV10 the gap is only 0.06 eV, which is too small for us to rely on the response to a field. So the spectrum's numbers are only as calculated, and none but the number of lines counts as a value.", "Of the other modes, the infrared spectrum allows those at 56, 62, 64 and 184 cm⁻¹, and forbids those at 130, 134 and 146 cm⁻¹.", "The Born charges, as means over directions and each element's atoms, are 1.93 for Cd, 1.77 for Zn, 1.73 for Sn and −1.79 for Sb.", "Spin–orbit coupling closes the gap in r²SCAN+rVV10, so these values, which leave it out, may be far off.", "The remaining notes are on the crystal's structure and ground state.", "In r²SCAN+rVV10, a gap as narrow as this crystal's is often half the real one, or less."]}, "run_times": {"this_property": ["r²SCAN+rVV10 finite-difference Γ-point phonons with their ground state (8 atoms, 128 k-points): 6.8 min on 16 vCPUs (Intel Xeon).", "r²SCAN DFPT permittivity and Born charges with their ground state (8 atoms, 128 k-points, 3,360-point k-mesh for the field's response in a reduced basis): 22 min on 32 vCPUs (AMD EPYC).", "Together these used 14 vCPU-hours."]}}